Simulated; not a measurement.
{"material": "amorphous Mo₇₀Co₃₀", "nominal_atomic_percent": {"Co": 30.0, "Mo": 70.0}, "how_its_cells_were_made": "The learned potential PET-OMat-S 1.0 cooled 6 melts of about 100 atoms (starting temperature 1900 to 2100 K) at 15 to 17 K/ps, with its pressure corrected to DFT's, to 45% of their starting temperature, and then to 300 K in a few ps. VASP, in r²SCAN at one k-point, with collinear spin from a ferromagnetic start, then relaxed each glass's atoms and volume at 0 K. So fast a quench leaves more disorder than a real glass has, and the composition may really crystallise or unmix.", "cell": "Number 2 of 6. One cell's values scatter about the glass's.", "atoms_in_the_cell": {"Co": 30, "Mo": 70}, "structure": {"method": "A learned potential's quench, relaxed in r²SCAN by VASP.", "cubic_cell_side_angstrom": 11.292, "positions_angstrom": {"Co": [[2.88, 9.5, 2.69], [11.05, 9.79, 5.54], [5.95, 8.57, 6.81], [2.17, 10.66, 0.59], [5.11, 8.39, 2.56], [11.18, 9.67, 10.45], [4.41, 4.35, 3.66], [5.5, 6.39, 4.1], [8.4, 2.12, 3.44], [8.66, 6.0, 0.8], [6.55, 8.87, 4.5], [10.94, 3.17, 4.63], [10.14, 7.63, 5.34], [8.64, 3.99, 4.88], [0.81, 0.81, 4.86], [4.72, 10.63, 3.75], [10.74, 4.82, 8.61], [9.07, 8.19, 10.15], [3.38, 0.99, 5.11], [9.19, 11.29, 2.31], [8.9, 5.82, 9.74], [10.22, 4.4, 11.04], [4.8, 2.92, 1.7], [5.2, 1.87, 10.78], [11.09, 0.31, 7.19], [9.98, 0.69, 9.47], [6.17, 4.38, 5.38], [10.86, 1.61, 2.9], [4.73, 9.85, 8.59], [1.18, 0.16, 9.36]], "Mo": [[0.61, 3.14, 1.35], [5.34, 10.92, 6.13], [6.94, 1.31, 1.52], [2.35, 8.89, 9.74], [5.42, 1.99, 3.95], [2.82, 6.53, 11.15], [4.14, 8.27, 4.89], [5.34, 5.95, 1.28], [5.94, 10.55, 10.87], [4.37, 4.14, 10.81], [8.12, 4.86, 7.33], [4.03, 8.73, 0.49], [8.37, 0.59, 7.36], [9.39, 2.05, 0.53], [0.88, 9.32, 7.7], [5.97, 3.47, 8.62], [4.2, 3.06, 6.35], [3.61, 0.1, 10.03], [5.12, 7.68, 9.47], [6.5, 5.57, 9.95], [0.61, 8.04, 3.47], [10.02, 2.68, 7.03], [1.22, 8.48, 1.0], [9.57, 4.01, 2.27], [6.99, 7.97, 0.03], [2.22, 3.06, 4.26], [7.63, 7.39, 8.21], [1.05, 5.31, 3.97], [3.38, 5.6, 5.63], [9.73, 8.44, 1.33], [8.78, 3.22, 9.23], [7.03, 9.91, 2.07], [1.41, 4.26, 7.0], [9.13, 9.15, 3.72], [1.41, 6.51, 8.26], [3.04, 6.8, 2.81], [7.44, 1.19, 9.98], [10.42, 5.25, 5.97], [1.25, 7.33, 5.82], [7.22, 0.07, 4.36], [7.75, 6.62, 5.37], [0.28, 10.49, 2.93], [9.69, 0.53, 4.99], [7.14, 9.82, 8.76], [5.53, 1.05, 8.18], [8.35, 9.3, 6.19], [0.06, 0.44, 0.52], [2.94, 11.01, 7.44], [9.73, 9.76, 8.42], [4.48, 0.16, 1.46], [2.38, 0.95, 2.74], [3.7, 5.28, 8.52], [2.76, 4.47, 1.76], [7.34, 7.26, 2.64], [10.15, 7.24, 7.71], [2.27, 10.06, 5.11], [7.22, 3.66, 0.32], [2.5, 1.99, 0.17], [6.98, 4.46, 2.9], [5.52, 6.12, 6.99], [1.61, 1.83, 6.9], [9.64, 6.26, 3.39], [0.31, 5.98, 1.41], [3.1, 2.55, 8.88], [1.51, 4.57, 10.3], [11.13, 6.98, 10.41], [3.44, 8.18, 7.3], [8.74, 10.5, 11.25], [0.22, 2.52, 9.63], [7.14, 2.28, 6.1]]}}, "density": {"method": "The volume that VASP's r²SCAN gave after the learned potential's quench.", "known_error": "Against 31 measured amorphous metals it was 3% high on average, and its root-mean-square error in a change was 9%.", "g_per_cm3": 9.79}}